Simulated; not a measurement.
{"formula": "W", "space_group": "Pm-3n", "property": "surface energy and work function", "of": {"face": "(1 1 0)", "terminations": ["W, with W at 0.89 Å beneath it as cut", "W, with W at 0.89 Å beneath it as cut"]}, "method": {"name": "r²SCAN on a slab", "program": "dft", "known_error": "In our r²SCAN tests, work functions were 0.2 eV too low on average and up to 0.7 (37 faces of 16 crystals), and five elements' mean surface energies within 21% of measurement; compounds' are untested."}, "notes": ["The surface stress is rough: in our test on one face of a metal, it went from 0.8 to 1.9 N/m with the mesh and the thickness.", "The cut breaks 60.9 W–W (2.53 to 3.10 Å) bonds per nm², for the two new faces together.", "The slab's two sides end in the same planes, but their atoms may lie differently, so its energy and stress are their means, and any pair of numbers has one for each.", "The slab is bare and stoichiometric. A learned potential (PET-OMat) chose its cut and starting positions, from which r²SCAN relaxed it, with its middle held. A reconstruction may have been missed, and no other thickness was tried.", "The values leave out spin–orbit coupling.", "The remaining notes are on the crystal's structure and ground state.", "A real form can lie above another if it is made at high pressure or temperature. DFT can also misrank two forms, as r²SCAN puts rutile above anatase, and hcp Co above bcc."], "values": {"mean_surface_energy_J_per_m2": 3.79, "work_function_eV": [4.67, 4.66], "mean_tensile_surface_stress_averaged_over_directions_N_per_m": 3.5, "outer_atoms_move_out_from_slab_middle_A": [{"W": -0.27}, {"W": -0.22}]}, "measured": ["Measured on W (Im-3m): mean surface energy 2.9 J/m² (crystal-vapor).", "Measured on W (Im-3m): mean surface energy 2.8 J/m² (crystal-vapor).", "Measured on W (Im-3m): mean surface energy 2.9 J/m² (crystal-vapour).", "Measured on W (bcc, Im-3m): work function 5.25 eV (single crystal, (110) face, field emission retarding potential).", "Measured on W (Im-3m): work function 5.18 eV (single crystal, (110) face, extrapolated to 0 K from 1845-2136 K, thermionic).", "Measured on W (Im-3m): work function 5.25 eV ((110) face, clean surface before Cs exposure)."], "structure": {"cell": {"a": 5.054}, "sites": [["W", "2a", 0, 0, 0], ["W", "6c", 0.25, 0, 0.5]], "relaxed_in": "r²SCAN", "starting_structure": "a calculated one from the Open Quantum Materials Database", "slab": {"atoms": 24, "thickness_A": 10.7, "surface_cell": {"a": 5.05, "b": 7.15, "gamma": 90.0}}}, "ground_state": {"method": "r²SCAN", "program": "dft", "energy_above_hull_meV_per_atom": 111, "magnetic_order": "none"}, "notes_on_the_results": {"notes": ["Another cut of this face gives 3.85 J/m².", "The remaining notes are on the crystal's structure and ground state.", "The crystal lies 111 meV per atom above another structure of this formula, a measured one (COD 9006486) in space group Im-3m."]}, "run_times": {"this_property": ["The learned potential PET-OMat, first guess at the structure, which DFT may not use (8 atoms): 8 s on 4 vCPUs (AMD EPYC).", "The learned potential PET-OMat, screening and relaxations of candidate slabs, 3 runs (at most 112 atoms): from 33 s (1 face) to 1.8 min (8 faces) on 16 vCPUs (Intel Xeon), summing to 3.1 min.", "r²SCAN relaxation in a fixed cell, 6 runs (cell with vacuum): from 4.2 min (24 atoms, 64 k-points, 5 steps) to 26 min (64 atoms, 18 k-points, 7 steps) on 16 vCPUs (AMD EPYC), summing to 64 min.", "r²SCAN single point, 9 runs: from 27 s (16 atoms, 832 k-points) to 3.6 min (64 atoms, 40 k-points, cell with vacuum) on 16 vCPUs, summing to 14 min.", "r²SCAN single point, 3 runs (8 atoms): from 14 s (1,573 k-points) to 54 s (1,672 k-points) on 4 vCPUs (AMD EPYC), summing to 1.8 min.", "Together these used 22 vCPU-hours.", "These runs were for 6 cuts of its faces together."]}}